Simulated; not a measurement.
{"formula": "LaSb3Te6", "space_group": "P2_1/m", "property": "point defect", "of": {"defect": "La vacancy"}, "method": {"name": "r²SCAN+rVV10 supercell at one k-point, searched from several starting structures in PBEsol, corrected for its size, and set against HSE06's band edges", "program": "VASP 6.6.1, with our DFT code for the band edges and the permittivity, and pydefect 0.10.1 for the correction"}, "notes": ["Charges from +1 to −3 were calculated, in a supercell of 60 atoms whose images lie 12.9 Å apart. There, at one mean-value k-point, away from Γ, VASP relaxed 37 defect structures with PBEsol, and then, with r²SCAN+rVV10, the best at each charge that the defect held. A relaxation stops, often at its first step in the second functional, once it is predicted to gain under 4 meV more in the first or 8 meV in the second, and that gain is counted. One that runs out of steps may have up to 50 meV left. The size correction (after Kumagai and Oba) uses a static permittivity of 23 to 55 by axis.", "At a charge of −1 or above, the vacancy's holes can bond the anions around it in many ways. So further starting structures brought those anions together, or moved one towards the empty site. The most promising new structures, if any, were also relaxed in r²SCAN+rVV10, and count where it finds them clearly lower. A still lower one isn't ruled out.", "Only the nearest neighbours are listed, so longer bonds may be left out.", "The remaining notes are on the crystal's structure and ground state.", "Without spin–orbit coupling, a narrow gap in r²SCAN+rVV10 of a compound of Sb, Te, Hg or Tl can be too wide as well as too narrow.", "With spin–orbit coupling a gap in r²SCAN+rVV10 is usually too narrow, so it needn't be nearer the real one than the gap without."], "caution": "Some of these results are doubtful; see the notes after them.", "structure": {"cell": {"a": 13.04, "b": 4.298, "c": 13.028, "beta": 109.71}, "sites": [["La", "2e", 0.1941, 0.25, 0.0425], ["Sb", "2e", 0.3466, 0.25, 0.4537], ["Sb", "2e", 0.6073, 0.25, 0.1432], ["Sb", "2e", 0.9508, 0.25, 0.6917], ["Te", "2e", 0.1286, 0.25, 0.476], ["Te", "2e", 0.2346, 0.25, 0.798], ["Te", "2e", 0.5659, 0.25, 0.3867], ["Te", "2e", 0.6013, 0.25, 0.9208], ["Te", "2e", 0.756, 0.25, 0.7456], ["Te", "2e", 0.9743, 0.25, 0.1141]], "relaxed_in": "r²SCAN+rVV10", "starting_structure": "a guess, made by putting other elements into a known structure and scaling its cell"}, "values": {"host_band_gap_eV": 0.83, "stable_charges": [0, -1, -3], "transition_levels": [{"charges": "0/-1", "above_valence_band_eV": 0.01, "below_conduction_band_eV": 0.83, "kind": "shallow acceptor"}, {"charges": "-1/-3", "above_valence_band_eV": 0.17, "below_conduction_band_eV": 0.66}], "formation_energy_with_fermi_level_at_valence_band_top_eV": {"+1": 1.44, "0": 1.23, "-1": 1.24, "-3": 1.58}, "formation_energy_with_fermi_level_in_mid_gap_eV": 0.33, "growth_for_these_energies": {"favours_the_defect": "most", "chemical_potentials_from_elements_at_0_K_eV": {"La": -4.52}, "in_equilibrium_with": ["the phases into which the crystal would decompose, in its place", "solid LaTe₂ from the Materials Project", "solid Sb₈Te₉", "solid Sb₂Te₃ from the Materials Project"]}}, "ground_state": {"method": "r²SCAN+rVV10", "program": "our DFT code", "energy_above_hull_meV_per_atom": 33, "magnetic_order": "none"}, "notes_on_the_results": {"notes": ["Aligned by the mean electrostatic potential, HSE06's valence-band top lies 0.13 eV below r²SCAN+rVV10's, and its conduction-band bottom 0.11 eV above r²SCAN+rVV10's, whose gap is 0.59 eV with the supercell's settings. These values leave out spin–orbit coupling, which narrows the ground state's gap by 0.18 eV. Unless it is said below, a deep level stays put while those edges move, so its depth changes by that edge's shift.", "The level (0/−1) is shallow: no deeper state of its hole was found by a search that began in PBEsol, and a hydrogen-like model with a calculated band mass of 0.64 free-electron masses binds it by under 0.01 eV. The level (−1/−3) takes more than one electron at once (negative U), and there the charge −2 lies 0.12 eV higher by a hydrogen-like estimate. No positive state was found to be stable in the gap (though the crossing (+1/−1) lies only 0.10 eV inside the valence band).", "At a charge of −3, its 8 nearest Te (at first 3.25 to 3.40 Å away) move about 0.05 Å outwards. At a charge of −1, its 8 nearest Te (at first 3.25 to 3.40 Å away) move by up to 0.1 Å outwards and 0.7 Å inwards, and two Te have formed a bond of 2.84 Å.", "At a charge of +1 it or the atoms near it can rearrange, but the best such structure that was found misses being stable by 0.21 eV where it comes nearest: one Te atom nearby moves 2.5 Å towards the site, and then has 3 Te at 2.83 to 3.05 Å.", "These energies put the crystal 33 meV per atom above its competing phases of other formulas, so it is taken as level with them, which narrows the chemical potentials' range or fixes them.", "With the Fermi level less than 0.31 eV below the conduction-band bottom its energy is below zero, so it would form until it had pushed the Fermi level back.", "The remaining notes are on the crystal's structure and ground state.", "The ground state's band edges weren't searched for again with spin–orbit coupling, so its gap with that may be too wide."], "on_the_method": {"known_error": "This sort of defect wasn't checked systematically, but donors' levels deeper than 0.1 eV were 0.4 eV from measured ones on average, and anion vacancies' 0.6 eV; formation energies were 0.5 eV off for Schottky and Frenkel pairs, nearly all in halides, and a like calculation of neutral oxygen vacancies was 0.8 eV off."}}, "run_times": {"this_property": ["Our DFT code, r²SCAN single point (20 atoms, 18 k-points): 24 s on 4 vCPUs (AMD EPYC).", "Our DFT code, r²SCAN single point (20 atoms, 56 k-points): 14 s on 16 vCPUs (AMD EPYC).", "Our DFT code, r²SCAN single point with band energies, 5 runs (20 atoms): from 13 s (36 k-points, bands at 4 k-points) to 44 s (40 k-points, bands at 86 k-points) on 16 vCPUs, summing to 2.1 min.", "Our DFT code, HSE06 single point with band energies (20 atoms, 18 k-points, bands at 3 k-points): 3.8 min on 32 vCPUs (Intel Xeon).", "Our DFT code, r²SCAN DFPT Γ-point phonons, permittivity and Born charges with their ground state (20 atoms, 56 k-points, 312-point k-mesh for the density and further k-points of its own for the field's response): 5.5 min on 32 vCPUs (AMD EPYC).", "pydefect, finite-size charge corrections, 42 runs: 2 to 3 s each on 4 vCPUs (AMD EPYC), summing to 99 s.", "Its runs, timed or not, include those on the perfect crystal, and any on an element, but not those behind its hull of competing phases."]}}